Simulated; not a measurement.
{"material": "C2/m Nb₂Se(100) on Fd-3m YPt₂(110)", "family": "joints between two conductors", "design": {"substrate": "YPt2", "film": "Nb2Se", "fit": 1}, "method": "One abrupt interface between two stoichiometric slabs in vacuum, at 0 K, with the film strained to the substrate. Each crystal was relaxed beforehand in r²SCAN+rVV10 in VASP. The learned potential PET-MAD ranked its faces and endings, and with D3 chose the arrangement, and but for a ferromagnet set the film's thinning and inner displacements and each slab's far face, which DFT holds as they are. r²SCAN+rVV10 in our DFT code (PAW, 480 eV, dipole correction) relaxed up to 6 Å on each side of the interface, and the same atoms of each slab alone, for up to three pairs of endings. The values are those of the pair with the highest work of separation less what its two cuts cost in the potential.", "check_against_measurements": {"summary": "The works were compared with published values for 30 pairs. The 6 pairs of solid elements, whose values rest on estimated surface energies, were 0.27 J/m² off (root mean square), but the 24 of a metal on a carbide, nitride or boride, mostly measured as liquid drops and then raised by 28% (the median by which the solid metals' calculated surface energies exceed their liquids' measured surface tensions), were 1.3 J/m² too high on average, and their differences hardly beat predicting none (1.15 against 1.26 J/m²). The work functions of 41 faces, nearly all of elements, were 0.31 eV off, and 0.11 eV too low on average. Works between other compounds, and the distance, are unchecked. About a fifth of the library was added after this comparison: most of its magnets, ordered alloys and semimetals, every crystal of over 24 atoms, and those with Pr, Nd or a noble gas.", "properties": {"work of separation": {"bar": "missed, with an error in a change of 1.18 J/m², against a bar of 0.45 and 1.44 for predicting no change", "least_change_taken_as_resolved": "1.45 J/m²"}, "contact potential": {"bar": "missed, with an error in a change of 0.41 eV, against a bar of 0.30 and 0.82 for predicting no change", "least_change_taken_as_resolved": "0.45 eV"}}}, "known_limit": "Where a line on other endings gives only their values, their warnings weren't printed. Such an ending may have a field, charge in its bands, next to no gap or rearranged atoms, as about half of those in a test of junctions did.", "warnings": ["Nothing tests whether the two crystals would react, or whether this interface could be grown. Other faces, endings or oxygen contents can give very different values."], "substrate": {"formula": "YPt2", "space_group": "Fd-3m", "lattice_lengths_A": [7.633, 7.633, 7.633], "face": "(110)", "cells_in_the_ending": 1, "outer_planes_before_relaxing": "Pt₂, Y₂Pt₂ at 1.3 Å, Pt₂ at 2.7 Å", "bare_work_function_eV": 4.4}, "film": {"formula": "Nb2Se", "space_group": "C2/m", "lattice_lengths_A": [13.995, 3.426, 9.312], "face": "(100)", "cells_in_the_ending": 1, "outer_planes_before_relaxing": "Nb₂Se, Se at 0.9 Å, Nb at 2.0 Å, Nb₂ at 2.4 Å", "bare_work_function_eV": 4.02}, "fit": "4 cells of Nb₂Se(100) on 3 of YPt₂(110), with [001] along [1-1-2], in 123.6 Å² and 186 atoms; the film is strained by +0.4% and −3.5% in the plane and +1.3% along its normal", "values": {"work_of_separation_J_per_m2": 2.28, "shortest_distance_across_A": 2.47, "contact_potential_eV": -0.38}, "standard_errors": {}, "definitions": {"work_of_separation_J_per_m2": "The energy to part the interface into two relaxed slabs, with the film still strained.", "shortest_distance_across_A": "The shortest distance between an atom of the substrate and one of the film.", "contact_potential_eV": "The film's work function less the substrate's, on the bare faces that join."}, "search": ["the learned potential PET-MAD, with D3's dispersion, relaxed 64 placings of 3 pairs of endings, and has a work of separation of 2.66 J/m² for this one", "YPt₂ ends, before relaxing and in one cell of its face, in Pt₂, Y₂Pt₂ at 1.3 Å, Pt₂ at 2.7 Å", "Nb₂Se ends, before relaxing and in one cell of its face, in Nb₂Se, Se at 0.9 Å, Nb at 2.0 Å, Nb₂ at 2.4 Å"], "other_endings": ["in the same DFT with YPt₂ ending in Pt, Y₂Pt₂ at 1.3 Å, Pt₂ at 2.7 Å, which ranks 0.30 J/m² behind: contact potential −0.08 eV and work of separation 1.90 J/m²", "in the same DFT with YPt₂ ending in Y₂Pt₂, Pt₂ at 1.3 Å, Y₂Pt₂ at 2.7 Å, which ranks 0.39 J/m² behind: contact potential +0.64 eV and work of separation 1.89 J/m²"], "bonding": "shortest distance across 2.47 Å (Se–Pt, the film's atom first); contacts within 1.17 times their covalent radii and 0.7 Å of both atoms' shortest: Se–Pt 4.0 per nm² at 2.47–2.81 Å, Nb–Pt 12.1 per nm² at 2.56–3.46 Å", "structure": {"cell_A": [[5.397, 7.633, 0.0], [-10.794, 7.633, 0.0], [0.0, 0.0, 40.32]], "symbols": "Y Y Pt Pt Pt Pt Y Y Pt Pt Pt Pt Y Y Pt Pt Pt Pt Y Y Pt Pt Pt Pt Y Y Pt Pt Pt Pt Y Y Pt Pt Pt Pt Y Y Pt Pt Pt Pt Y Y Pt Pt Pt Pt Y Y Pt Pt Pt Pt Y Y Pt Pt Pt Pt Y Y Pt Pt Pt Pt Y Y Pt Pt Pt Pt Y Y Pt Pt Pt Pt Y Y Pt Pt Pt Pt Y Y Pt Pt Pt Pt Se Nb Nb Se Nb Nb Nb Nb Se Nb Nb Se Se Nb Nb Se Nb Nb Nb Nb Se Nb Nb Se Se Nb Nb Se Nb Nb Nb Nb Se Nb Nb Se Se Nb Nb Se Nb Nb Nb Nb Se Nb Nb Se Se Nb Nb Se Nb Nb Nb Nb Se Nb Nb Se Se Nb Nb Se Nb Nb Nb Nb Se Nb Nb Se Se Nb Nb Se Nb Nb Nb Nb Se Nb Nb Se Se Nb Nb Se Nb Nb Nb Nb Se Nb Nb Se", "substrate_atoms": 90, "positions_from_the_learned_potential_A": [[-5.39, 13.5, 7.29], [-2.7, 11.31, 7.29], [-1.35, 8.58, 7.62], [-4.05, 8.59, 7.62], [-8.1, 6.4, 8.23], [-5.4, 10.78, 8.23], [-2.69, 9.53, 10.0], [-5.39, 7.64, 10.0], [-4.04, 12.4, 9.91], [-6.74, 4.78, 9.91], [-5.4, 10.48, 11.18], [-8.1, 6.69, 11.18], [-5.4, 13.36, 12.55], [-2.7, 11.45, 12.55], [-1.35, 8.59, 12.55], [-4.05, 8.59, 12.55], [-8.1, 6.68, 13.9], [-5.4, 10.49, 13.9], [-2.65, 9.53, 15.21], [-5.4, 7.67, 15.21], [-4.03, 12.38, 15.22], [-1.34, 12.36, 15.27], [-5.47, 10.56, 16.59], [-8.08, 6.69, 16.5], [-5.39, 13.41, 18.08], [-2.81, 11.25, 18.03], [-1.38, 8.65, 18.12], [-4.09, 8.61, 17.75], [-8.11, 6.17, 19.06], [-5.53, 10.72, 19.24], [0.0, 5.87, 7.29], [-8.09, 11.31, 7.29], [-6.74, 8.58, 7.62], [-9.44, 8.59, 7.62], [2.7, 6.4, 8.23], [-0.0, 3.14, 8.23], [-8.09, 9.53, 10.0], [-10.79, 7.64, 10.0], [1.35, 4.76, 9.91], [-6.74, 12.41, 9.91], [-0.0, 2.85, 11.18], [2.7, 6.69, 11.18], [-0.0, 5.72, 12.55], [2.7, 3.82, 12.55], [-6.75, 8.59, 12.55], [-9.44, 8.59, 12.55], [2.7, 6.68, 13.9], [0.0, 2.86, 13.9], [-8.1, 9.57, 15.29], [-5.39, 15.26, 15.28], [1.37, 4.75, 15.21], [-6.74, 12.49, 15.28], [0.07, 2.79, 16.49], [2.51, 6.75, 16.6], [-0.02, 6.12, 18.55], [2.61, 3.8, 18.13], [-6.81, 8.62, 17.83], [-9.51, 8.47, 17.92], [2.88, 6.56, 19.2], [-0.08, 3.26, 19.03], [-5.39, 5.87, 7.29], [-2.7, 3.68, 7.29], [4.05, 8.58, 7.62], [1.35, 8.59, 7.62], [-2.7, 6.4, 8.23], [-0.0, 10.78, 8.23], [2.71, 9.53, 10.0], [0.01, 7.64, 10.0], [-4.04, 4.76, 9.91], [-1.34, 4.78, 9.91], [-0.0, 10.48, 11.18], [-2.7, 6.69, 11.18], [-5.4, 5.72, 12.55], [-2.7, 3.82, 12.55], [4.05, 8.59, 12.55], [1.35, 8.59, 12.55], [-2.7, 6.68, 13.9], [0.0, 10.49, 13.9], [2.68, 9.53, 15.24], [0.02, 7.53, 15.36], [-4.05, 4.8, 15.31], [-1.35, 4.73, 15.22], [0.11, 10.32, 16.52], [-2.55, 6.73, 16.58], [-5.41, 5.89, 17.95], [-2.64, 3.87, 17.93], [-1.41, 1.02, 17.88], [1.37, 8.75, 18.65], [-2.85, 6.58, 19.2], [-0.16, 10.91, 19.05], [-4.52, 10.61, 33.03], [-4.68, 13.24, 32.87], [-7.46, 6.46, 32.53], [-7.64, 9.06, 32.16], [-6.26, 10.99, 31.03], [-3.56, 11.95, 30.64], [-6.27, 5.28, 30.34], [-6.24, 8.18, 30.04], [-4.85, 10.11, 28.98], [-5.07, 12.65, 28.2], [-7.8, 6.0, 28.17], [-5.28, 6.69, 28.02], [-3.35, 9.36, 25.93], [-3.54, 11.96, 25.78], [-6.27, 5.3, 25.76], [-6.48, 7.85, 25.01], [-5.05, 9.81, 23.92], [-5.07, 12.67, 23.57], [-7.78, 6.01, 23.32], [-5.05, 6.97, 22.98], [-3.68, 8.92, 21.8], [-3.91, 11.51, 21.24], [-6.63, 4.8, 20.98], [-6.73, 7.47, 21.04], [-1.82, 8.7, 33.03], [-1.98, 11.34, 32.87], [-4.76, 4.55, 32.53], [-4.94, 7.16, 32.16], [-3.57, 9.09, 31.03], [-0.86, 10.04, 30.64], [-3.57, 3.37, 30.34], [-3.55, 6.27, 30.04], [-2.15, 8.21, 28.98], [-2.37, 10.75, 28.2], [-5.1, 4.09, 28.17], [-2.58, 4.78, 28.02], [-0.65, 7.45, 25.93], [-0.84, 10.05, 25.78], [-3.57, 3.39, 25.76], [-3.78, 5.94, 25.01], [-2.36, 7.9, 23.89], [-2.35, 10.77, 23.52], [-5.11, 4.06, 23.32], [-2.38, 5.02, 22.99], [-0.99, 6.94, 21.76], [-1.27, 9.45, 21.05], [-3.94, 2.83, 21.05], [-4.07, 5.5, 21.03], [0.88, 6.79, 33.03], [0.72, 9.43, 32.87], [-2.07, 2.64, 32.53], [-2.25, 5.25, 32.16], [-0.87, 7.18, 31.03], [1.84, 8.14, 30.64], [-0.87, 1.46, 30.34], [-0.85, 4.37, 30.04], [0.54, 6.3, 28.98], [0.33, 8.84, 28.2], [-2.4, 2.18, 28.17], [0.11, 2.87, 28.02], [2.04, 5.54, 25.93], [1.86, 8.14, 25.78], [-0.87, 1.48, 25.76], [-1.09, 4.02, 25.03], [0.3, 5.98, 23.94], [0.31, 8.85, 23.53], [-2.41, 2.13, 23.3], [0.28, 3.12, 23.0], [1.68, 5.05, 21.9], [1.53, 7.61, 21.29], [-1.21, 0.93, 20.73], [-1.44, 3.57, 21.05], [-7.21, 12.52, 33.03], [3.41, 7.52, 32.87], [-10.16, 8.36, 32.53], [0.45, 3.34, 32.16], [1.83, 5.27, 31.03], [-6.26, 13.86, 30.64], [-8.97, 7.19, 30.34], [-8.94, 10.09, 30.04], [-7.55, 12.02, 28.98], [3.03, 6.93, 28.2], [-10.49, 7.91, 28.17], [-7.98, 8.6, 28.02], [-6.05, 11.27, 25.93], [-6.24, 13.86, 25.78], [-8.97, 7.21, 25.76], [-9.19, 9.75, 25.02], [-7.78, 11.69, 23.95], [3.03, 6.94, 23.56], [-10.53, 7.9, 23.32], [-7.8, 8.87, 22.99], [-6.39, 10.75, 21.86], [-6.61, 13.27, 21.26], [-9.41, 6.78, 21.16], [-9.48, 9.36, 20.99]], "relaxed_positions_A": [[-5.39, 13.5, 7.29], [-2.7, 11.31, 7.29], [-1.35, 8.58, 7.62], [-4.05, 8.59, 7.62], [-8.1, 6.4, 8.23], [-5.4, 10.78, 8.23], [-2.69, 9.53, 10.0], [-5.39, 7.64, 10.0], [-4.04, 12.4, 9.91], [-6.74, 4.78, 9.91], [-5.4, 10.48, 11.18], [-8.1, 6.69, 11.18], [-5.4, 13.36, 12.55], [-2.7, 11.45, 12.55], [-1.35, 8.59, 12.55], [-4.05, 8.59, 12.55], [-8.1, 6.68, 13.9], [-5.4, 10.49, 13.9], [-2.66, 9.54, 15.22], [-5.4, 7.66, 15.2], [-4.01, 12.37, 15.21], [-1.32, 12.37, 15.27], [-5.44, 10.56, 16.6], [-8.07, 6.67, 16.52], [-5.36, 13.42, 18.12], [-2.8, 11.24, 18.05], [-1.35, 8.63, 17.99], [-4.08, 8.59, 17.76], [-8.06, 6.22, 19.07], [-5.49, 10.69, 19.25], [0.0, 5.87, 7.29], [-8.09, 11.31, 7.29], [-6.74, 8.58, 7.62], [-9.44, 8.59, 7.62], [2.7, 6.4, 8.23], [-0.0, 3.14, 8.23], [-8.09, 9.53, 10.0], [-10.79, 7.64, 10.0], [1.35, 4.76, 9.91], [-6.74, 12.41, 9.91], [-0.0, 2.85, 11.18], [2.7, 6.69, 11.18], [0.0, 5.72, 12.55], [2.7, 3.82, 12.55], [-6.75, 8.59, 12.55], [-9.44, 8.59, 12.55], [2.7, 6.68, 13.9], [0.0, 2.86, 13.9], [-8.09, 9.55, 15.28], [-5.38, 15.25, 15.27], [1.39, 4.73, 15.21], [-6.71, 12.5, 15.29], [0.05, 2.82, 16.51], [2.49, 6.74, 16.62], [0.03, 6.1, 18.4], [2.65, 3.78, 18.06], [-6.8, 8.61, 17.83], [-9.5, 8.5, 17.88], [2.89, 6.54, 19.23], [-0.01, 3.26, 19.07], [-5.39, 5.87, 7.29], [-2.7, 3.68, 7.29], [4.05, 8.58, 7.62], [1.35, 8.59, 7.62], [-2.7, 6.4, 8.23], [-0.0, 10.78, 8.23], [2.71, 9.53, 10.0], [0.01, 7.64, 10.0], [-4.04, 4.76, 9.91], [-1.34, 4.78, 9.91], [-0.0, 10.48, 11.18], [-2.7, 6.69, 11.18], [-5.4, 5.72, 12.55], [-2.7, 3.82, 12.55], [4.05, 8.59, 12.55], [1.35, 8.59, 12.55], [-2.7, 6.68, 13.9], [0.0, 10.49, 13.9], [2.69, 9.5, 15.22], [0.02, 7.56, 15.3], [-4.03, 4.79, 15.26], [-1.32, 4.75, 15.2], [0.17, 10.38, 16.56], [-2.57, 6.71, 16.57], [-5.38, 5.81, 17.89], [-2.58, 3.83, 17.91], [-1.4, 1.0, 17.87], [1.4, 8.74, 18.66], [-2.82, 6.54, 19.18], [-0.18, 10.84, 19.1], [-4.55, 10.62, 33.08], [-4.71, 13.26, 32.92], [-7.49, 6.47, 32.57], [-7.67, 9.08, 32.21], [-6.29, 11.01, 31.07], [-3.59, 11.96, 30.69], [-6.3, 5.29, 30.38], [-6.27, 8.19, 30.09], [-4.88, 10.13, 29.03], [-5.1, 12.67, 28.25], [-7.83, 6.01, 28.22], [-5.31, 6.7, 28.07], [-3.38, 9.37, 25.97], [-3.57, 11.97, 25.82], [-6.3, 5.31, 25.8], [-6.5, 7.86, 25.06], [-5.1, 9.82, 23.95], [-5.09, 12.68, 23.61], [-7.82, 6.0, 23.38], [-5.09, 6.99, 23.03], [-3.73, 8.94, 21.86], [-3.94, 11.56, 21.28], [-6.65, 4.81, 20.99], [-6.78, 7.46, 21.09], [-1.85, 8.72, 33.08], [-2.01, 11.35, 32.92], [-4.79, 4.56, 32.57], [-4.97, 7.17, 32.21], [-3.6, 9.1, 31.07], [-0.89, 10.06, 30.69], [-3.6, 3.38, 30.38], [-3.58, 6.29, 30.09], [-2.19, 8.22, 29.03], [-2.4, 10.76, 28.25], [-5.13, 4.1, 28.22], [-2.62, 4.79, 28.07], [-0.68, 7.46, 25.97], [-0.87, 10.06, 25.82], [-3.6, 3.4, 25.8], [-3.81, 5.94, 25.04], [-2.4, 7.91, 23.94], [-2.38, 10.79, 23.58], [-5.13, 4.07, 23.37], [-2.4, 5.07, 23.02], [-1.01, 7.0, 21.82], [-1.27, 9.58, 21.28], [-3.95, 2.85, 21.05], [-4.09, 5.54, 21.05], [0.85, 6.81, 33.08], [0.69, 9.44, 32.92], [-2.1, 2.65, 32.57], [-2.28, 5.26, 32.21], [-0.9, 7.19, 31.07], [1.81, 8.15, 30.69], [-0.9, 1.47, 30.38], [-0.88, 4.38, 30.09], [0.51, 6.31, 29.03], [0.3, 8.85, 28.25], [-2.43, 2.2, 28.22], [0.08, 2.88, 28.07], [2.01, 5.55, 25.97], [1.83, 8.15, 25.82], [-0.9, 1.49, 25.8], [-1.12, 4.04, 25.06], [0.28, 6.0, 23.96], [0.3, 8.88, 23.58], [-2.43, 2.15, 23.36], [0.28, 3.14, 23.04], [1.67, 5.08, 21.93], [1.51, 7.66, 21.33], [-1.27, 0.94, 20.78], [-1.48, 3.57, 21.05], [-7.25, 12.53, 33.08], [3.38, 7.53, 32.92], [-10.19, 8.38, 32.57], [0.42, 3.35, 32.21], [1.8, 5.28, 31.07], [-6.29, 13.87, 30.69], [-9.0, 7.2, 30.38], [-8.97, 10.1, 30.09], [-7.58, 12.04, 29.03], [3.0, 6.94, 28.25], [-10.52, 7.92, 28.22], [-8.01, 8.61, 28.07], [-6.08, 11.28, 25.97], [-6.27, 13.88, 25.82], [-9.0, 7.22, 25.8], [-9.22, 9.77, 25.07], [-7.81, 11.71, 23.97], [3.01, 6.97, 23.58], [-10.55, 7.91, 23.39], [-7.81, 8.89, 23.06], [-6.43, 10.76, 21.87], [-6.6, 13.32, 21.31], [-9.41, 6.78, 21.18], [-9.53, 9.34, 21.04]], "largest_force_eV_per_A": 0.047}, "run_times": ["structure search with the learned potential PET-MAD and D3 (186 atoms): 534 s on 16 vCPUs (AMD EPYC).", "r²SCAN+rVV10 relaxation of a slab in our DFT code, 7 runs (90 to 186 atoms): 91 to 1,377 s each on 16 vCPUs (AMD EPYC, Intel Xeon).", "r²SCAN+rVV10 single point of a slab in our DFT code, 3 runs (186 atoms): 276 to 377 s each on 60 vCPUs (AMD EPYC).", "r²SCAN+rVV10 single point of a slab in our DFT code, 4 runs (90 to 96 atoms): 67 to 160 s each on 16 vCPUs (AMD EPYC)."]}